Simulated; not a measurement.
{"molecule": "GeCl(OH)2", "what": "The cross section and rate for the ionisation of chlorodihydroxogermanium by electrons, with its polarisability, in the gas", "formula": "H2ClGeO2", "ligands": {"OH": "hydroxo"}, "about": "Each species is calculated as one molecule in vacuum, in its lowest form found. Molecules are chosen to fill series, and some have never been made.", "series": ["The ions of MCl(OH)2, in the gas", "The ions of Ge(OH)2X, in the gas", "The ions of GeClX2, in the gas", "The ions of GeClₙ(OH)2, in the gas", "The ions of GeCl₃₋ₙ(OH)ₙ, in the gas", "The ions of GeCl(OH)ₙ, in the gas"], "method": {"structure": "The lowest form found of the neutral, a doublet, from starts that the learned potential OrbMol-v2 proposed. It was relaxed in ωB97X-D3(BJ), in PySCF.", "cross_section": "The binary-encounter-Bethe (BEB) model of Kim and Rudd (Phys. Rev. A 50, 3954), a formula with no fitted constant, on the binding and kinetic energies of Hartree–Fock orbitals from PySCF 2.15.1. Those are in def2-TZVP. The level with the largest share (94%) of the orbital that ωB97X-D3(BJ)'s ion lacks is moved to ωB97M-V's vertical ionisation energy, as is any that lies above that, and the others keep Hartree–Fock's energies, which are often too deep. The rates depend strongly on those levels, so they're rougher than the peak. It's the total over all the ions that a collision gives, but leaves out excitation followed by autoionisation. Orbitals of like energies are listed together. Atoms beyond Ne have that basis uncontracted, and SBKJC core potentials, after Huo and Kim (Chem. Phys. Lett. 319, 576). Ionisation from those cores is left out.", "on_G₀W₀'s_levels": "The same sum, on ωB97X-D3(BJ)'s orbitals in that basis, with their binding energies from PySCF's G₀W₀ (density-fitted, by analytic continuation), and with no level moved. Each estimates a band of the photoelectron spectrum, without spin–orbit coupling, though beyond about 20 eV a real band often breaks up into satellites. Levels that DFT puts deeper than 40 eV only keep DFT's energies, and are marked so. A level's make-up is Löwdin's, in the free atoms' orbitals. Each spin has levels of its own, which only roughly stand for the ion's multiplets.", "dipole_and_polarisability": "ωB97M-V without its VV10 term, in PySCF, with all electrons in x2c-TZVPPall and diffuse functions. The polarisability is the electronic part alone, from the dipole in small static fields."}, "checks_against_measurements": ["On 13 measured peak cross sections of main-group molecules (etchants, CO2 and halides of Si, Ga, Ge and Sn), BEB on Hartree–Fock's levels is off by a mean of 1.54 Å² (20.6%), and it misses the limits that were set beforehand (20% in values, 50% in their differences, and 85% of those with the right sign). Its mean signed error is -9.8%, and its largest is 3.71 Å². Its differences between related molecules are 38% off, and 10 of the 11 that are clearly not zero have the right sign. On those 13, BEB on G₀W₀'s levels is off by 22.7%, and misses the limits too. On 7 more (alcohols, oxides of nitrogen and C2H2), which are too few to judge, the two are off by 12.5% and 20.6%, or 16.1% and 19.5% with a rough value for SiMe4.", "The rates, and the cross sections away from the peak, aren't checked.", "On 240 measured photoelectron bands up to 20 eV, of 50 small closed-shell molecules with no metal (matched in order), G₀W₀ is off by a mean of 0.24 eV (1.6%) and at most 1.0 eV, which passes the limit of 3% that was set beforehand. On 58 measured first bands of closed shells, many with heavy atoms, G₀W₀ is off by a mean of 0.15 eV (1.3%) and at most 0.5 eV, which passes the limit of 3% that was set beforehand. Radicals' aren't checked.", "On 16 measured polarisabilities (of hydrides, halides, three metallocenes and OsO4), ωB97M-V is off by a mean of 0.31 Å³ (3.6%), which passes the limit of 6% that was set beforehand, as do its trends. It had no case like this one, so this counts as unchecked."], "vertical_ionisation_energy_eV": {"ωB97M-V": 9.24, "PBE0-D3(BJ)": 9.22, "r²SCAN-D4": 9.17, "B2GP-PLYP-D3(BJ)": 9.16, "CCSD(T)": 9.17}, "Hartree–Fock_orbitals_[binding_eV,kinetic_eV,electrons]": [[10.3, 29.8, 1, "moved to the ionisation energy"], [12.8, 27.0, 4], [13.5, 38.7, 1], [13.8, 58.4, 1], [14.4, 58.8, 1], [14.5, 42.1, 1], [14.7, 50.5, 1], [15.0, 50.5, 1], [15.6, 47.2, 1], [15.8, 55.3, 1], [17.0, 39.5, 1], [17.8, 39.2, 1], [18.0, 54.5, 2], [20.6, 39.5, 1], [21.2, 36.9, 1], [29.6, 14.5, 2], [36.3, 71.4, 3], [37.0, 69.7, 1], [560.0, 794.5, 4]], "BEB_cross_section_Å²": {"10 eV": 0.0633, "12 eV": 0.235, "15 eV": 0.906, "20 eV": 2.82, "30 eV": 5.79, "50 eV": 8.42, "70 eV": 9.13, "100 eV": 9.05, "200 eV": 7.37, "500 eV": 4.41, "1000 eV": 2.69}, "its_peak": {"eV": 80, "Å²": 9.19}, "BEB_rate_coefficient_for_Maxwellian_electrons_m³_per_s": {"kT = 2 eV": {"value": 1.6e-16, "with_the_methods'_highest_and_lowest_ionisation_energies": [1.6e-16, 1.7e-16]}, "kT = 3 eV": {"value": 1.4e-15, "with_the_methods'_highest_and_lowest_ionisation_energies": [1.4e-15, 1.4e-15]}, "kT = 5 eV": {"value": 1e-14, "with_the_methods'_highest_and_lowest_ionisation_energies": [1e-14, 1e-14]}, "kT = 10 eV": {"value": 5.7e-14, "with_the_methods'_highest_and_lowest_ionisation_energies": [5.7e-14, 5.7e-14]}}, "on_G₀W₀'s_levels": {"G₀W₀_levels_[binding_eV,kinetic_eV,electrons,make-up]": [[9.4, 34.2, 1, "27% O 2p, 26% Ge 4s"], [11.9, 31.6, 1, "78% Cl 3p, 20% O 2p"], [12.0, 34.8, 3, "73% Cl 3p, 26% O 2p"], [12.2, 55.1, 1, "85% O 2p"], [12.7, 42.6, 1, "49% O 2p, 44% Cl 3p"], [12.7, 54.2, 1, "81% O 2p"], [13.2, 43.8, 2, "60% O 2p, 27% Cl 3p"], [13.7, 49.8, 1, "71% O 2p"], [13.9, 42.8, 1, "60% O 2p"], [14.1, 53.7, 1, "77% O 2p"], [15.7, 37.0, 1, "38% O 2p, 27% Cl 3p"], [16.2, 36.8, 1, "37% O 2p, 24% Cl 3p"], [16.7, 56.4, 2, "74% O 2p"], [19.4, 37.4, 2, "57% O 2p, 24% Ge 4s"], [25.2, 14.9, 2, "85% Cl 3s"], [31.3, 71.8, 3, "73% O 2s"], [31.8, 69.1, 1, "70% O 2s"], [523.5, 793.9, 4, "100% O 1s", "DFT's"]], "BEB_cross_section_Å²": {"10 eV": 0.0418, "12 eV": 0.199, "15 eV": 1.3, "20 eV": 3.56, "30 eV": 6.85, "50 eV": 9.7, "70 eV": 10.4, "100 eV": 10.2, "200 eV": 8.26, "500 eV": 4.91, "1000 eV": 2.99}, "its_peak": {"eV": 78, "Å²": 10.4}, "BEB_rate_coefficient_for_Maxwellian_electrons_m³_per_s": {"kT = 2 eV": 2e-16, "kT = 3 eV": 1.8e-15, "kT = 5 eV": 1.2e-14, "kT = 10 eV": 6.8e-14}, "agreement": "Its first level, at 9.42 eV, is 2% above ωB97M-V's vertical ionisation energy. Its peak is 14% above that on Hartree–Fock's levels, and its rate at kT = 3 eV is 25% above theirs."}, "in_ωB97M-V": {"dipole_moment_D": 1.76, "mean_polarisability_Å³": 8.33}, "atoms_in_ωB97X-D3(BJ)_Å": "Ge 0.000 0.000 0.000; Cl 1.792 0.548 -1.109; O 0.267 0.256 1.728; H 1.090 -0.131 2.042; O -1.294 1.151 -0.352; H -1.429 1.286 -1.296", "run_times": ["ωB97X-D3(BJ) relaxations of a neutral species, with its vibrations, and its single points in four functionals and with spin–orbit coupling, and its ions at that structure, its Hartree–Fock orbitals and its dipole in small fields, in PySCF (6 atoms): 386 s on 4 vCPUs (AMD EPYC).", "ωB97X-D3(BJ) single points of a neutral and its cation, with the neutral's Hartree–Fock orbitals and G0W0 levels, in PySCF (6 atoms): 81 s on 4 vCPUs (Intel Xeon)."]}